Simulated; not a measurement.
{"formula": "Y3SiSe2", "space_group": "Immm", "property": "Bader charges", "method": {"name": "r²SCAN, with Bader's analysis of the density", "program": "our DFT code", "known_error": "In our tests on over 100 crystals, our DFT code's and VASP's mean charges of an element differed by 0.01 e in the median, and by about 0.3 e at most, in perchlorates, where our DFT code's match a calculation with all the electrons."}, "notes": ["A Bader charge is not an oxidation state: in a salt it's usually smaller, and in an alloy it also counts how the atoms share the space.", "Our own script averages the atoms' charges, and gives any maximum of the density on a bond between two like atoms of a non-metal or metalloid to those atoms.", "Electrons between the atoms, as in an electride, count as an atom's unless the density has a maximum there."], "structure": {"cell": {"a": 4.107, "b": 5.777, "c": 12.388}, "sites": [["Y", "2a", 0, 0, 0], ["Y", "4i", 0, 0, 0.3432], ["Si", "2d", 0.5, 0, 0.5], ["Se", "4j", 0.5, 0, 0.1693]], "relaxed_in": "r²SCAN", "starting_structure": "a calculated one from the Open Quantum Materials Database"}, "values": {"mean_charges_e": {"Y": 1.74, "Si": -2.18, "Se": -1.53}, "mean_basin_volumes_Å3": {"Y": 16.1, "Si": 34.5, "Se": 32.2}}, "ground_state": {"method": "r²SCAN", "program": "our DFT code", "energy_above_hull_meV_per_atom": 0, "magnetic_order": "none"}, "run_times": {"this_property": ["Our DFT code, r²SCAN single point with Bader charges (6 atoms, 576 k-points): 17 s on 4 vCPUs (AMD EPYC)."]}}